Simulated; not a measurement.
{"formula": "Li4RuTcO6", "space_group": "C2", "property": "a calculation that gave no result", "of": {"calculation": "magnetocrystalline anisotropy", "settings": {"functional": "r2SCAN", "self-consistent": false}}, "method": {"name": "magnetocrystalline anisotropy, for the crystal as relaxed in r²SCAN", "program": "dft"}, "notes": ["The remaining notes are on the crystal's structure and ground state.", "r²SCAN can choose the wrong magnetic order, or give one to a crystal that really has none."], "caution": "The crystal's structure or ground state is in some doubt; see the notes after the results.", "structure": {"cell": {"a": 5.156, "b": 8.41, "c": 5.201, "beta": 110.01}, "sites": [["Li", "2a", 0, 0, 0], ["Li", "2a", 0, 0.3312, 0], ["Li", "2a", 0, 0.6603, 0], ["Li", "2b", 0, 0.4973, 0.5], ["Ru", "2b", 0, 0.1505, 0.5], ["Tc", "2b", 0, 0.8448, 0.5], ["O", "4c", 0.2447, 0.6699, 0.7242], ["O", "4c", 0.25, 0.4959, 0.2389], ["O", "4c", 0.251, 0.3243, 0.7248]], "relaxed_in": "r²SCAN", "starting_structure": "a calculated one from the Open Quantum Materials Database"}, "ground_state": {"method": "r²SCAN", "program": "dft", "energy_above_hull_meV_per_atom": 6, "magnetic_order": "antiferromagnetic"}, "notes_on_the_results": {"notes": ["The anisotropy is not settled, since second variation couldn't be solved, and self-consistent runs alone aren't made for an order of so low a symmetry. The finest k-mesh has 84 points, with a smearing of 0.05 eV.", "The remaining notes are on the crystal's structure and ground state.", "In its magnetic order, a distortion strains the crystal by up to 0.3% and shifts atoms by up to 0.03 Å, which is averaged out in the structure that is given.", "Without a U, the gap in r²SCAN of a compound with moments on an open d shell can be several times too narrow.", "The ground state leaves out spin–orbit coupling, which is strong on Ru, and can change or remove the moments, and with them the order and any gap."]}, "run_times": {"this_calculation": ["r²SCAN single point with force-theorem magnetic anisotropy, stopped by an error (24 atoms, 84 k-points, spin-polarised): 47 s on 16 vCPUs (AMD EPYC).", "r²SCAN single point (24 atoms, 84 k-points, spin-polarised): 80 s on 16 vCPUs (Intel Xeon).", "pymatgen, Ewald sums of magnetic dipoles: 1 s on 4 vCPUs (AMD EPYC).", "Together these used 34 vCPU-minutes."]}}